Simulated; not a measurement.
{"formula": "V2C", "space_group": "Pbcn", "property": "relaxed structure and ground state", "method": {"name": "vdW-DF3-opt2", "program": "VASP 6.6.1", "in_general": "The crystal is relaxed with density functional theory in VASP, a plane-wave PAW code, using vdW-DF3-opt2, a nonlocal van der Waals functional, with spin. DFT starts from a learned potential's guess (PET-MAD or PET-OMat) where that lies near the starting structure, and from the starting structure too where the guess goes far. A few collinear magnetic orders are tried wherever a moment survives, and the relaxation keeps the starting symmetry unless such an order lowers it. All this is at 0 K, for perfectly ordered crystals, without zero-point energy, spin–orbit coupling or a Hubbard U. VASP gives the energies, forces and stresses, and our own optimiser moves the atoms and the cell, with the stress corrected for the finite cutoff."}, "values": {"volume_Å3_per_atom": 10.76, "density_g_per_cm3": 5.86, "formation_energy_eV_per_atom": -0.529, "band_gap_eV": 0.0, "magnetic_order": "none"}, "structure": {"cell": {"a": 4.516, "b": 5.713, "c": 5.003}, "sites": [["V", "8d", 0.2439, 0.1176, 0.0762], ["C", "4c", 0, 0.3737, 0.25]], "relaxed_in": "vdW-DF3-opt2", "starting_structure": "a measured one from the Crystallography Open Database", "before_relaxation": {"space_group": "Pbcn", "cell": {"a": 4.567, "b": 5.744, "c": 5.026}, "sites": [["V", "8d", 0.247, 0.132, 0.079], ["C", "4c", 0, 0.38, 0.25]]}}, "measured": ["Measured at an unlisted temperature: a = 4.567 Å, b = 5.744 Å and c = 5.026 Å (Dopovidi Akademii Nauk Ukrains'koi RSR, Seriya A: Fiziko-Matematichni Ta Tekhnichni Nauki 41, 387, 1979; COD 1533881). The relaxed volume is 2.1% smaller. In the measured cell, the relaxed fractional coordinates put every atom within 0.09 Å of its measured place."], "notes_on_the_results": {"notes": ["Relaxed V₂C: space group Pbcn, 12 atoms in the primitive cell, 10.76 Å³ per atom, 5.86 g/cm³", "Neighbours: V has 3 C (1 at 2.00, 1 at 2.01 and 1 at 2.03 Å) and 12 V at 2.69 to 2.92 Å. C has 6 V (2 at 2.00, 2 at 2.01 and 2 at 2.03 Å) [CV₆ octahedron].", "Formation energy: −0.529 eV per atom, from bcc V (space group Im-3m) and graphite (space group P6_3/mmc).", "Magnetism: no moments. No lower state came from starting with parallel or opposed spins.", "Band gap (vdW-DF3-opt2): none, so it is a metal. The density of states at the Fermi level, averaged over about 0.1 eV, is 0.53 per eV per atom."]}, "run_times": {"this_calculation": ["VASP, vdW-DF3-opt2 single point, 10 runs (12 atoms): from 52 s (200 k-points, light settings) to 2.9 min (360 k-points) on 16 vCPUs, summing to 20 min.", "The learned potential PET-OMat, finite-difference Hessian to precondition DFT's relaxation (12 atoms): 9 s on 4 vCPUs (AMD EPYC).", "VASP, vdW-DF3-opt2 relaxation (12 atoms, 160 k-points, 4 steps): 4.8 min on 16 vCPUs (Intel Xeon).", "VASP, vdW-DF3-opt2 single point with band energies (12 atoms, 360 k-points, bands at 180 k-points): 5.5 min on 16 vCPUs (Intel Xeon).", "Together these used 8.0 vCPU-hours."]}}